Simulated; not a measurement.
{"formula": "Sc6Si2PSe3", "space_group": "C2/m", "property": "optical response and colour of a metal", "method": {"name": "r²SCAN", "program": "dft", "known_error": "In our tests on 21 metals, its reflectance near 633 nm missed the measured one by 4 percentage points in the median, but by 19 to 28 in copper, TiN and AuAl₂, and in an earlier test by 38 in VN."}, "notes": ["The spectrum is that of independent particles, without local fields or spin–orbit coupling. The free electrons' damping isn't calculated, but taken as 0.1 eV. The transitions between bands are smeared by 0.1 eV, and their lifetimes, which would smooth peaks and dips, are left out.", "A reflectance is a flat surface's at normal incidence, and the colour is that of its mirror reflection in daylight. They and ε are means over polarisations. The film is free-standing and has that mean ε, and the sunlight is AM1.5G. The sphere is far smaller than the wavelength, and a value for a range is a mean over photon energy.", "The lowest plasmon is taken as the first energy at which ε₁ rises through zero with an ε₂ under 2, or under 5 if that zero is sharp. The strongest peak of energy loss can lie far higher. Over 8 eV ε₁ often grazes zero, so the plasmon can be many eV wide, and another zero could have counted. Its energy hasn't been tested against measurement."], "values": {"unscreened_plasma_energy_of_free_electrons_eV": 3.28, "least_unscreened_plasma_energy_over_polarisations_eV": 3.0, "polarisation_of_plasmon_and_onset": "in the direction in which the crystal conducts best", "lowest_plasmon_eV": 17.58, "interband_onset_eV": null, "reflectance_percent": {"450 nm": 35, "550 nm": 39, "633 nm": 43, "650 nm": 44}, "permittivity_at_633_nm": {"ε1": 3.6, "ε2": 13}, "interband_ε2": {"0.5 eV": 1.9, "0.75 eV": 5.5, "1 eV": 10, "1.25 eV": 13, "1.5 eV": 15, "2 eV": 13, "3 eV": 9.6, "5 eV": 8.1}, "colour_CIELAB": {"L*": 69, "a*": 3, "b*": 5, "C*": 6}, "sunlight_absorbed_by_an_opaque_piece_percent": 59, "daylight_through_a_10_nm_film_percent": 39, "width_of_hyperbolic_range_eV": 0.0, "absorption_of_a_small_sphere_in_water_um2_per_um3": {"400 to 700 nm": 17, "700 to 1350 nm": 5.8}, "mean_interband_ε2_from_800_to_2500_nm": 9.4}, "structure": {"cell": {"a": 16.878, "b": 3.836, "c": 7.761, "beta": 104.14}, "sites": [["Sc", "4i", 0.162, 0, 0.0925], ["Sc", "4i", 0.1689, 0, 0.5758], ["Sc", "4i", 0.495, 0, 0.7618], ["Si", "4i", 0.3332, 0, 0.6664], ["P", "2a", 0, 0, 0], ["Se", "2c", 0, 0, 0.5], ["Se", "4i", 0.3344, 0, 0.1651]], "relaxed_in": "r²SCAN", "starting_structure": "a calculated one from the Alexandria database"}, "ground_state": {"method": "r²SCAN", "program": "dft", "energy_above_hull_meV_per_atom": 30, "magnetic_order": "none"}, "notes_on_the_results": {"notes": ["The free electrons' plasma energy is 3.28 eV (3.4 along b, 3.4 at 51° from a and 3.0 at 37° from c). The plasmon is given for light polarised in the direction in which the crystal conducts best. That polarisation's ε₁ first rises through zero at 0.70 eV, but with an ε₂ of 12 that is too damped to count as a plasmon. The lowest zero that is sharp, or has little loss, is the plasmon at 17.58 eV.", "Up to 8 eV, the mean ε₂ of the transitions between bands has local peaks of 15 at 1.6 eV and 8.6 at 5.2 eV. For light polarised in the direction in which the crystal conducts best, the ε₂ of the transitions between bands is already over 1 at 0.3 eV, the lowest energy that is looked at, so no onset is given. A clear window, in which it stays under 1 just above the plasmon, is looked for only where the plasmon lies under 5 eV.", "At 633 nm, depending on the polarisation, the reflectance runs from 42 to 47%, a contrast of 5 points.", "Between 0.5 and 5 eV, a small sphere of it in water absorbs with its most prominent peak at 0.66 eV, where its cross-section for each volume is 10 μm² per μm³ and ε is −2.6 + 4.5i for the polarisation that absorbs most. By 5 eV that cross-section has risen further, to 42. The sphere's plasmon needs ε₁ near −3.5 and a small ε₂.", "From 5.47 eV to 6.74 eV, ε₁ is negative for one polarisation and positive for another, and that is the widest of several such stretches. But to count as hyperbolic it has to be larger in size than ε₂ in both, and no such range is 0.05 eV wide. Within that stretch it comes nearest at 6.36 eV, where ε is −1.0 + 6.0i along b and 1.1 + 6.5i at 37° from c."]}, "run_times": {"this_property": ["r²SCAN single point with independent-particle optics (12 atoms, 288 k-points, 144-point k-mesh for the optics, 165 bands, k·p interpolation between the k-points): 51 s on 16 vCPUs (AMD EPYC)."]}}